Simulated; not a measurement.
{"formula": "Ag6BiCl12", "space_group": "R-3", "property": "band gap", "method": {"name": "HSE06, without phonons or spin–orbit coupling", "program": "dft", "known_error": "We have no test on such magnets, and in our tests on 44 magnetic insulators of 3d metals HSE06 missed the measured gap by 0.7 eV on average."}, "notes": ["The least direct gap is taken within one spin.", "Spin–orbit coupling, which is left out, may narrow or close this gap.", "In our tests on 266 insulators with bismuth, it took 0.45 eV off the gap in the median, and up to 1.7.", "HSE06's band edges were sought on its k-mesh, at points where the ground state's bands lie at or near their edges, and where its own levels pointed to a narrower gap. So a place that symmetry doesn't fix is usually taken from those bands, and is only rough.", "HSE06 with spin–orbit coupling isn't set up here for magnets.", "Coordinates of k are in the reciprocal axes of the conventional cell.", "The remaining notes are on the crystal's structure and ground state.", "Without a U, r²SCAN+rVV10 can turn an insulating oxide or halide with moments into a metal.", "r²SCAN+rVV10 can give a metal moments that are too large, or that the real one lacks, and can choose the wrong order."], "caution": "Some of these results are doubtful; see the notes after them.", "values": {"band_gap_eV": 0.21, "gap_type": "indirect", "valence_top_at": "zone-boundary point k = (0.5, 0.5, 0)", "conduction_bottom_at": "Γ", "least_direct_gap_eV": 0.27, "least_direct_gap_at": "near k = (0.35, −0.05, 0.23)", "band_gap_with_spin_orbit_eV": null, "sizes_of_the_largest_moments_within_atomic_spheres_μB": {"Ag": 0.22, "Cl": 0.2}}, "structure": {"cell": {"a": 13.377, "c": 9.864}, "sites": [["Ag", "18f", -0.0035, 0.4181, 0.3153], ["Bi", "3a", 0, 0, 0], ["Cl", "18f", 0.0593, 0.7644, 0.5423], ["Cl", "18f", 0.0672, 0.1873, 0.845]], "relaxed_in": "r²SCAN+rVV10", "starting_structure": "a calculated one from the Alexandria database"}, "ground_state": {"method": "r²SCAN+rVV10", "program": "dft", "energy_above_hull_meV_per_atom": 64, "band_gap_eV": 0.0, "band_gap_with_spin_orbit_eV": 0.0, "magnetic_order": "ferromagnetic", "kind_of_order_is_decided_in_this_method": false}, "notes_on_the_results": {"notes": ["Both edges belong to the minority spin.", "HSE06's run for the gap ends with other moments than the ground state's: the net moment per formula unit goes from 0.78 to 3.00 μB.", "The remaining notes are on the crystal's structure and ground state.", "The magnetic order is undecided, since the lowest states are too close to rank with confidence."]}, "run_times": {"this_property": ["HSE06 single point with band energies, 4 runs (19 atoms, 28 k-points, spin-polarised): from 3.4 min (bands at 6 k-points) to 4.6 min (bands at 15 k-points) on 16 vCPUs (Intel Xeon), summing to 16 min.", "PBEsol+U single point (19 atoms, 2×2×2 k-mesh, spin-polarised): 16 s on 4 vCPUs (Intel Xeon).", "HSE06 single point (19 atoms, 28 k-points, spin-polarised): 39 s on 16 vCPUs (AMD EPYC).", "Together these used 4.5 vCPU-hours."]}}